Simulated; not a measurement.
{"material": "amorphous SiO₂/largely crystalline HfO₂ with an oxide layer of 75% Be and 25% Ce", "family": "dipole layers between amorphous silica and largely crystalline hafnia", "design": {"dopant": "Be", "codopant": "Ce", "share": 25}, "added_cations_1e14_per_cm2": {"Be": 5.44, "Ce": 1.81}, "method": "Learned potentials made this structure. NEP89 quenched the two films, and PET-MAD relaxed them, and then, with every mass set to 25 u, melted the middle of the stack at 5000 K, held it at 3200 K for 4.5 ps, cooled it to 1400 K in 9 ps and then to 100 K, and relaxed it. r²SCAN at 500 eV (PAW, Γ point, dipole correction) then relaxed it for up to 12 steps, towards 0.12 eV/Å. Atoms tagged 0 stayed where the potentials put them, and those tagged 2 moved as one body. The undoped stacks' and crystalline oxides' values were calculated beforehand in the DFT code, with the same PAW files. A threshold shift is the vacuum step of a blank, which is the same stack with a layer of HfO₂, less this stack's.", "check_against_measurements": "This method missed its check: for six elements, differences between mean shifts were 0.32 V off, where 0.25 was allowed and predicting no change gives 0.44. That supports a large change's direction, and not its size. The other quantities are unchecked. No measured shift was compared for Be. No measured shift was compared for Ce.", "limits": "There is no silicon channel, gate metal or fixed charge, and the layer was put at the interface by hand. The potentials have no explicit long-range electrostatics. PET-MAD's energies favour large dipoles more than r²SCAN's do, so it probably exaggerates differences between layers. The slab's free faces can set its gap. The melt's height is fixed by an assumed volume for each oxide, which the added thickness mostly repeats.", "note": "This is one small glass. Its step scatters from glass to glass by 0.6 to 1.2 V, depending on the layer, so only the mean of many is a prediction. A state's shares are as the DFT code divides it among the atoms, and another division would give other shares.", "zero_of_the_shifts": "The blank only adds HfO₂ to HfO₂, which should shift nothing, yet its vacuum step lies 0.26 ± 0.05 V from that of the stack with no layer, for an unknown cause. So the zero of these shifts is unsure by about that much, and those from the blank were mostly more negative than the measured ones. This layer's mean shift is negative from the blank and positive from the stack with no layer, so the calculation doesn't show which way it moves a threshold.", "threshold_shift_of_all_cells_V": {"mean": -0.1, "standard_error": 0.067, "cells": 124, "mean_from_the_stack_with_no_layer": 0.153}, "r2SCAN": {"vacuum_step_hafnia_less_silica_eV": -1.039, "slab_gap_eV": 1.324, "highest_filled_state_shares": {"Si": 0.0, "O": 0.95, "Hf": 0.05, "Be": 0.0, "Ce": 0.01}, "lowest_empty_state_shares": {"Si": 0.0, "O": 0.05, "Hf": 0.0, "Be": 0.0, "Ce": 0.94}, "threshold_shift_V": -0.878, "largest_force_left_eV_per_angstrom": 0.12, "dopants": {"Be": {"effective_coordination_number": 3.41, "oxygen_bond_angstrom": 1.614, "share_of_its_oxygens_on_Si": 0.41, "share_of_its_oxygens_on_Hf": 0.71}, "Ce": {"effective_coordination_number": 5.54, "oxygen_bond_angstrom": 2.275, "share_of_its_oxygens_on_Si": 0.09, "share_of_its_oxygens_on_Hf": 0.91}}, "Si_O_Si_bridges": 44, "oxygens_on_one_Si": 8, "O_O_bonds": 0}, "structure_from_the_learned_potentials": {"cell_angstrom": [10.5, 10.5, 28.0], "elements": "Si Si O O Si O Si O O O O O Si O O O Si O O O O Si O O Si O O O O O Si O O O O O O Si O O Si O O O Si O O O O O O Si O Si O O O Si O Si Si O Si Si Si Si Si O Si O Si O O O O Hf O Hf O O Hf O O Hf Hf Hf O Hf Hf O Hf O O O O O O O O Hf Hf O O O Hf Hf O Hf O O O O O Hf O O Hf Hf O O O Hf O O O O O Hf O O O Hf Hf O O O O Hf Hf Hf O O O O O O Be O Be O Be Be Ce Be O O Be O O O O Ce", "tags": "111011001010100101001111001110011000111011100111001000000111101000000110222122221111121121111222212122212212221121122211112111211122212211212121111111111111111111", "positions_angstrom": [[1.579, 8.47, 11.376], [10.068, 4.451, 11.408], [9.202, 7.734, 10.002], [8.092, 8.083, 7.735], [0.209, 2.796, 9.074], [8.371, 7.618, 12.557], [3.524, 4.917, 7.76], [3.116, 3.634, 6.816], [2.108, 9.564, 10.326], [4.098, 6.416, 5.268], [3.961, 2.26, 11.809], [0.769, 2.7, 5.839], [9.939, 7.244, 12.709], [2.774, 8.664, 6.238], [2.64, 6.227, 7.401], [7.797, 1.405, 9.575], [5.498, 5.743, 5.9], [0.211, 4.201, 9.928], [1.29, 6.825, 5.312], [4.812, 10.078, 5.832], [4.045, 7.887, 9.542], [3.406, 6.537, 10.238], [1.908, 7.023, 10.702], [4.55, 10.351, 10.692], [6.309, 0.128, 6.026], [5.06, 5.32, 7.407], [2.63, 4.492, 12.62], [7.578, 5.194, 14.088], [3.432, 5.121, 9.399], [6.863, 2.955, 7.47], [2.055, 2.389, 6.795], [5.249, 1.989, 9.385], [4.968, 5.054, 13.625], [10.346, 6.828, 7.654], [1.585, 2.335, 8.354], [8.13, 5.674, 8.748], [1.209, 0.86, 12.584], [7.73, 0.684, 11.05], [6.416, 1.43, 11.706], [6.619, 6.899, 5.844], [10.494, 1.569, 11.828], [0.051, 1.636, 10.186], [6.873, 6.921, 10.623], [3.594, 10.123, 8.267], [2.75, 7.057, 6.007], [8.421, 4.617, 11.245], [6.128, 4.468, 10.775], [7.469, 9.58, 10.912], [6.418, 1.572, 5.267], [9.166, 7.465, 5.413], [8.999, 0.907, 12.021], [3.431, 10.082, 6.661], [10.021, 4.987, 5.902], [7.791, 7.989, 6.127], [2.642, 0.963, 6.297], [6.151, 4.342, 5.293], [6.517, 0.387, 7.612], [3.587, 5.706, 12.982], [0.053, 8.491, 11.848], [3.62, 9.457, 9.71], [4.948, 1.43, 10.906], [9.66, 3.036, 7.822], [7.316, 5.391, 10.202], [9.029, 7.041, 8.574], [10.364, 6.546, 6.043], [6.956, 3.012, 5.836], [6.589, 1.735, 8.497], [8.534, 3.008, 5.44], [9.867, 3.431, 6.248], [10.341, 3.14, 12.314], [7.952, 8.057, 11.033], [7.341, 9.453, 5.574], [6.073, 7.378, 22.727], [8.465, 9.127, 20.719], [3.265, 0.378, 22.674], [3.604, 1.925, 18.514], [5.744, 2.128, 20.916], [9.882, 0.374, 21.205], [6.072, 0.379, 22.727], [3.216, 9.129, 20.717], [8.542, 9.256, 18.587], [9.883, 2.188, 17.056], [6.542, 8.894, 18.089], [0.893, 0.676, 17.229], [0.502, 4.001, 17.239], [7.217, 9.127, 22.304], [9.414, 5.403, 16.885], [8.467, 2.056, 18.416], [4.631, 7.378, 21.2], [4.85, 9.973, 16.356], [4.469, 9.207, 18.307], [1.601, 1.199, 15.551], [4.886, 0.493, 19.166], [5.744, 5.627, 20.915], [3.215, 2.129, 20.718], [0.823, 0.375, 22.73], [3.215, 5.631, 20.718], [1.231, 3.842, 15.507], [8.513, 3.879, 22.679], [6.62, 4.091, 12.817], [1.969, 5.625, 22.305], [6.072, 3.879, 22.728], [0.494, 9.127, 20.917], [9.653, 0.417, 19.152], [7.218, 5.627, 22.305], [1.968, 2.126, 22.305], [5.728, 7.817, 15.071], [7.218, 2.127, 22.305], [0.823, 3.876, 22.733], [3.264, 3.878, 22.673], [3.035, 6.792, 14.079], [4.553, 7.38, 19.185], [8.465, 2.129, 20.72], [3.771, 8.585, 15.11], [9.278, 7.335, 18.87], [3.265, 7.378, 22.676], [9.881, 7.376, 21.205], [4.632, 3.879, 21.201], [7.128, 3.515, 18.012], [1.77, 8.514, 15.45], [7.811, 0.37, 17.358], [8.268, 5.438, 18.568], [0.493, 5.626, 20.918], [6.732, 6.155, 17.624], [8.207, 7.866, 15.968], [3.6, 10.445, 14.101], [0.492, 2.126, 20.92], [4.91, 1.236, 15.016], [1.578, 5.763, 17.638], [9.597, 3.851, 19.062], [0.825, 7.376, 22.73], [1.97, 9.125, 22.304], [9.881, 3.876, 21.206], [2.67, 0.052, 18.016], [8.514, 7.378, 22.68], [8.514, 0.376, 22.678], [4.49, 3.823, 18.851], [6.883, 9.469, 16.036], [4.632, 0.379, 21.202], [6.819, 6.248, 15.631], [5.743, 9.129, 20.914], [1.744, 2.539, 18.072], [8.465, 5.63, 20.72], [3.487, 2.829, 14.438], [5.193, 4.694, 16.207], [0.128, 7.245, 14.16], [5.63, 3.561, 17.376], [4.169, 6.433, 11.657], [4.784, 3.938, 14.832], [5.953, 2.872, 14.234], [3.246, 3.117, 12.843], [1.643, 7.754, 14.063], [3.722, 5.822, 18.031], [2.265, 10.419, 13.224], [10.23, 9.375, 17.239], [2.229, 8.811, 12.859], [2.024, 2.624, 15.101], [3.702, 7.771, 16.959], [4.825, 2.183, 16.871], [6.586, 0.257, 14.622], [10.434, 5.839, 12.092], [0.04, 7.389, 16.508]]}, "structure_after_r2SCAN": {"cell_angstrom": [10.5, 10.5, 28.0], "elements": "Si Si O O Si O Si O O O O O Si O O O Si O O O O Si O O Si O O O O O Si O O O O O O Si O O Si O O O Si O O O O O O Si O Si O O O Si O Si Si O Si Si Si Si Si O Si O Si O O O O Hf O Hf O O Hf O O Hf Hf Hf O Hf Hf O Hf O O O O O O O O Hf Hf O O O Hf Hf O Hf O O O O O Hf O O Hf Hf O O O Hf O O O O O Hf O O O Hf Hf O O O O Hf Hf Hf O O O O O O Be O Be O Be Be Ce Be O O Be O O O O Ce", "tags": "111011001010100101001111001110011000111011100111001000000111101000000110222122221111121121111222212122212212221121122211112111211122212211212121111111111111111111", "positions_angstrom": [[1.622, 8.446, 11.354], [10.09, 4.405, 11.386], [9.2, 7.727, 10.002], [8.092, 8.083, 7.735], [0.209, 2.775, 9.066], [8.426, 7.613, 12.569], [3.524, 4.917, 7.76], [3.116, 3.634, 6.816], [2.14, 9.53, 10.297], [4.098, 6.416, 5.268], [3.946, 2.173, 11.743], [0.769, 2.7, 5.839], [9.992, 7.222, 12.662], [2.774, 8.664, 6.238], [2.64, 6.227, 7.401], [7.8, 1.395, 9.57], [5.498, 5.743, 5.9], [0.24, 4.176, 9.914], [1.29, 6.825, 5.312], [4.812, 10.078, 5.832], [4.068, 7.849, 9.5], [3.436, 6.507, 10.217], [1.948, 6.991, 10.703], [4.608, 10.279, 10.663], [6.309, 0.128, 6.026], [5.06, 5.32, 7.407], [2.68, 4.42, 12.536], [7.686, 5.077, 13.959], [3.43, 5.09, 9.39], [6.863, 2.955, 7.47], [2.055, 2.389, 6.795], [5.241, 1.96, 9.364], [5.033, 4.917, 13.525], [10.346, 6.828, 7.654], [1.585, 2.335, 8.354], [8.13, 5.674, 8.748], [1.235, 0.804, 12.547], [7.744, 0.655, 11.037], [6.423, 1.407, 11.683], [6.619, 6.899, 5.844], [10.518, 1.529, 11.809], [0.053, 1.604, 10.167], [6.902, 6.868, 10.67], [3.594, 10.123, 8.267], [2.75, 7.057, 6.007], [8.443, 4.545, 11.199], [6.15, 4.404, 10.699], [7.477, 9.552, 10.918], [6.418, 1.572, 5.267], [9.166, 7.465, 5.413], [9.013, 0.885, 12.005], [3.431, 10.082, 6.661], [10.021, 4.987, 5.902], [7.791, 7.989, 6.127], [2.642, 0.963, 6.297], [6.151, 4.342, 5.293], [6.517, 0.387, 7.612], [3.662, 5.607, 12.907], [0.091, 8.474, 11.805], [3.649, 9.416, 9.685], [4.96, 1.365, 10.867], [9.66, 3.036, 7.822], [7.335, 5.355, 10.184], [9.029, 7.041, 8.574], [10.364, 6.546, 6.043], [6.956, 3.012, 5.836], [6.589, 1.735, 8.497], [8.534, 3.008, 5.44], [9.867, 3.431, 6.248], [10.362, 3.101, 12.296], [7.962, 8.03, 11.048], [7.341, 9.453, 5.574], [6.378, 7.178, 22.511], [8.77, 8.927, 20.504], [3.571, 0.177, 22.458], [3.801, 1.732, 18.341], [6.049, 1.928, 20.7], [10.187, 0.174, 20.989], [6.378, 0.178, 22.511], [3.521, 8.929, 20.501], [8.746, 9.054, 18.384], [10.089, 1.979, 16.856], [6.739, 8.717, 17.903], [1.081, 0.471, 17.029], [0.68, 3.798, 17.019], [7.522, 8.927, 22.088], [9.599, 5.217, 16.69], [8.695, 1.86, 18.237], [4.936, 7.178, 20.984], [5.013, 9.824, 16.213], [4.667, 9.015, 18.158], [1.766, 0.978, 15.33], [5.114, 0.307, 18.954], [6.049, 5.427, 20.699], [3.52, 1.929, 20.502], [1.129, 0.174, 22.514], [3.52, 5.431, 20.502], [1.317, 3.638, 15.259], [8.819, 3.679, 22.463], [6.697, 3.972, 12.713], [2.274, 5.425, 22.089], [6.378, 3.679, 22.513], [0.799, 8.926, 20.701], [9.909, 0.223, 18.932], [7.523, 5.427, 22.089], [2.274, 1.925, 22.089], [5.873, 7.667, 14.942], [7.523, 1.927, 22.089], [1.128, 3.676, 22.517], [3.569, 3.677, 22.457], [3.118, 6.7, 13.996], [4.821, 7.164, 18.976], [8.77, 1.929, 20.505], [3.92, 8.468, 14.988], [9.538, 7.138, 18.642], [3.57, 7.178, 22.46], [10.186, 7.175, 20.989], [4.937, 3.679, 20.985], [7.349, 3.335, 17.853], [1.924, 8.433, 15.384], [8.014, 0.194, 17.192], [8.481, 5.217, 18.386], [0.798, 5.426, 20.702], [6.943, 5.973, 17.49], [8.388, 7.729, 15.848], [3.749, 10.33, 13.972], [0.798, 1.926, 20.704], [5.069, 1.105, 14.864], [1.766, 5.567, 17.416], [9.849, 3.648, 18.853], [1.13, 7.175, 22.514], [2.275, 8.924, 22.088], [10.186, 3.675, 20.99], [2.841, -0.117, 17.878], [8.819, 7.178, 22.464], [8.819, 0.176, 22.462], [4.742, 3.635, 18.676], [7.053, 9.337, 15.871], [4.938, 0.179, 20.986], [6.996, 6.132, 15.507], [6.048, 8.928, 20.698], [1.976, 2.384, 17.822], [8.77, 5.43, 20.504], [3.609, 2.714, 14.345], [5.321, 4.56, 16.106], [0.242, 7.191, 14.082], [5.809, 3.395, 17.279], [4.236, 6.383, 11.608], [4.905, 3.802, 14.732], [6.077, 2.765, 14.15], [3.297, 3.052, 12.78], [1.756, 7.702, 13.991], [3.927, 5.636, 17.84], [2.296, 10.388, 13.263], [10.412, 9.193, 17.055], [2.268, 8.769, 12.832], [2.149, 2.43, 14.94], [3.844, 7.601, 16.823], [5.024, 2.026, 16.717], [6.743, 0.126, 14.463], [10.439, 5.812, 12.031], [0.244, 7.197, 16.396]]}, "run_times": ["melt and quench of 2 cells with the learned potential PET-MAD, 64 runs (162 atoms): 1,854 to 4,591 s each on 4 vCPUs (AMD EPYC, Intel Xeon).", "r²SCAN relaxation, 128 runs (162 atoms): 320 to 6,192 s each on 16 vCPUs (AMD EPYC, Intel Xeon).", "HSE06 single point, 4 runs (162 atoms): 455 to 1,738 s each on 16 vCPUs (AMD EPYC, Intel Xeon)."]}